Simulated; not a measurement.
{"formula": "Ba2MgSn", "space_group": "Fm-3m", "property": "Bader charges", "method": {"name": "r²SCAN, with Bader's analysis of the density", "program": "our DFT code", "known_error": "In our tests on over 100 crystals, our DFT code's and VASP's mean charges of an element differed by 0.01 e in the median, and by about 0.3 e at most, in perchlorates, where our DFT code's match a calculation with all the electrons."}, "notes": ["A Bader charge is not an oxidation state: in a salt it's usually smaller, and in an alloy it also counts how the atoms share the space.", "Our own script averages the atoms' charges, and gives any maximum of the density on a bond between two like atoms of a non-metal or metalloid to those atoms.", "Electrons between the atoms, as in an electride, count as an atom's unless the density has a maximum there.", "The values leave out spin–orbit coupling."], "structure": {"cell": {"a": 8.547}, "sites": [["Ba", "8c", 0.25, 0.25, 0.25], ["Mg", "4a", 0, 0, 0], ["Sn", "4b", 0.5, 0.5, 0.5]], "relaxed_in": "r²SCAN", "starting_structure": "a calculated one from the Alexandria database"}, "values": {"mean_charges_e": {"Ba": 1.08, "Mg": -0.32, "Sn": -1.85}, "mean_basin_volumes_Å3": {"Ba": 32.3, "Mg": 36.1, "Sn": 55.3}}, "ground_state": {"method": "r²SCAN", "program": "our DFT code", "energy_above_hull_meV_per_atom": 126, "magnetic_order": "none"}, "run_times": {"this_property": ["Our DFT code, r²SCAN single point with Bader charges (4 atoms, 11×11×11 k-mesh): 10 s on 4 vCPUs (AMD EPYC)."]}}